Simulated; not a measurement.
{"property": "hyperfine couplings of a paramagnetic defect, as ESR and ENDOR would see them", "host": "monoclinic HfO₂", "formula": "HfO2", "defect": "Y on a site of Hf next to an interstitial Cu", "symbol": "Y_Hf–Cu_i", "charge": -1, "spin_S": "1/2", "method": "Every coupling is calculated by DFT, and not measured, in the plane-wave PAW program VASP 6.6.1 (a patched build), with the tensors as in Szász, Hornos, Marsman and Gali (Phys. Rev. B 88, 075202). Each is under its method's name: the screened hybrid HSE06; DD-PBE0, an unscreened hybrid with a share of 1/ε∞ = 0.22 of exact exchange (with ε∞ from r²SCAN in our DFT code); the meta-GGA r²SCAN; or the GGA PBEsol. With less exact exchange a trapped carrier tends to spread further. The cell has 144 sites, on r²SCAN's lattice from our DFT code, with the Γ point alone, a cutoff of 450 eV and the PAW files Cu_pv, Hf_sv, O and Y_sv. The starting structure and the spin came from an earlier search over sites, shapes and spins, in r²SCAN and HSE06 in our DFT code. HSE06 relaxed it at that spin, aiming at forces under 0.05 eV/Å. Each method was then made self-consistent at that one structure and spin, from HSE06's orbitals. The contact term includes VASP's perturbative term for the core's polarisation at Cu and O, which VASP finds with a GGA's potential in every method. It leaves out the frozen core's polarisation at Hf and Y. No quadrupole coupling is given for Hf, as the field gradient there depends too much on the PAW file or on spin–orbit coupling. The calculation is scalar-relativistic, with no spin–orbit coupling, and so has no g shift and no orbital term. It has no vibrations either. Nuclear spins, moments and abundances are from EasySpin's table, after Stone (IAEA INDC(NDS)-0658 and 0650).", "lab_check": "For transition-metal guests' own nuclei, the method missed its check against 28 measured couplings: HSE06's median error in a coupling's size was 39%, with 8 within 30%. DD-PBE0's was 39%, r²SCAN's 51% and PBEsol's 48%. Even the 16 d³ and d⁵ ions of V to Fe, which have little orbital moment, were all too small in size in HSE06, by 30 to 57%. The 5 d⁷ and d⁸ ions of Co, Ni and Cu, whose orbital term is left out, were all too large, by 15 to 216%. For nuclei other than transition-metal guests' own, the method passed its check against 73 measured couplings of 45 centres: HSE06's median error in a coupling's size was 7%, with 65 within 30%. DD-PBE0's was 7%, r²SCAN's 10% and PBEsol's 19%. HSE06's median error in 16 measured quadrupole couplings' sizes was 8%, and 58 of 71 centres had the point group of their source's model. Signs weren't checked, and many of the measured values were read from abstracts or from others' tables. Another 8 measured centres have no finished calculation.", "known_error": "In tests in HSE06 on a few centres, the largest coupling of the atom with the most spin changed by up to 7% in a cell twice as large (5 centres, in SiC, AlN, Si₃N₄ and HfO₂), by up to 3% with a higher cutoff and finer grids (9 centres), and by under 1% when relaxed further (10). In the first two of those tests, weaker couplings changed by up to 11% and 6%. All of those were at the Γ point. For five more centres in smaller cells of InGaZnO₄, In₂O₃ and ZnO, three of them at a mean-value point, the higher cutoff and finer grids changed none by over 4%. In narrower gaps the spin reaches further, and the errors are larger: for Se⁺ in Si, in PBEsol, 512 sites on a mesh changed the nearest Si's coupling by about 20%, and a weaker one by over a factor of two. Each PAW file was tested on a few small radicals or free ions, against all-electron X2C in PySCF in the same functional, with the coupling's operator by our own code. Each isotope below has VASP's error in a for the worst test with s-like spin, and for the worst with pure p or d spin, whose a comes from polarisation alone, where there was such a test. Those errors are percentages of the all-electron HSE06 value, and a positive one lies on the side away from zero. With p or d spin, much of r²SCAN's and PBEsol's difference from HSE06 in a is this error in the core's treatment, so b and the atoms' spins compare the functionals more fairly. The field gradients weren't tested in that way. Quadrupole couplings of B, Zn, Ga, Ge and In may be somewhat off. Searching 61 defects again, with three times the random moves, found a lower state at 7 of their 183 stable charges (4%).", "definitions": "Couplings are for H = S·A·I, with the state's whole spin S, and include the sign of the isotope's magnetic moment. The isotropic part a is the contact term. The axial part b is half of the dipolar principal value of largest size, so an axial tensor has a + 2b along its axis and a − b across it. At g = 2, 28.0 MHz splits a line by 1 mT. Vzz is the electric field gradient's principal value of largest size, and η is |Vxx − Vyy|/|Vzz|. In the methods other than HSE06, b and Vzz are from the principal values whose axes lie nearest to HSE06's. An atom's spin is the net spin, in electrons, of all the space that is nearer to it than to any other atom, so a vacancy's is shared among its neighbours. The parts by angular momentum are those within its PAW sphere, which misses much of a diffuse orbital and can take in some of a neighbour's. Places are in Å from the defect's middle. They and the axes are in the Cartesian frame of the primitive cell below. A small v is a vacancy.", "notes": ["In the search this charge was never the lowest, at any Fermi level in the gap, so it would be seen only out of equilibrium, as after light or irradiation.", "Spin lies in the d shell of Hf. Except in high-spin d⁵ and octahedral d³, the missing orbital term can change its couplings by up to a factor of three, or even their sign."], "structure_in_HSE06": {"in_words": "One Cu lies between the sites, with 4 O at 1.94 to 2.42 Å and 4 Hf at 2.57 to 2.75 Å. One Y lies on a 7-fold site of Hf, with 7 O at 2.17 to 2.33 Å. Those two atoms are 3.39 Å apart.", "atoms_as_element_x_y_z_spin": ["Cu 0.95 -1.07 0.90 0.26", "Y -0.95 1.07 -0.90 0.00", "O -0.24 0.44 1.18 0.00", "O 0.15 -2.38 2.15 0.07", "O 0.88 2.18 -0.54 0.00", "O 0.28 -0.57 -1.64 0.02", "O 2.68 -0.02 0.06 0.07", "O -1.66 2.59 -2.38 0.00", "O -2.60 -0.14 0.17 0.00", "O -2.11 2.67 0.34 0.00", "O -2.12 -0.05 -2.58 0.00", "O 2.15 0.01 2.69 0.01", "Hf 2.00 -1.59 -1.38 0.15", "Hf -1.52 -1.13 1.80 0.00", "O 0.85 -3.21 -0.72 0.05", "Hf 1.54 -3.68 1.21 0.12", "Hf 1.55 1.58 1.30 0.00", "O 3.26 -2.66 0.25 0.07", "Hf 3.72 -1.14 1.69 0.05"]}, "spin_on_all_atoms_by_element": {"HSE06": {"Cu": 0.26, "Hf": 0.38, "O": 0.36, "Y": 0.0}, "DD-PBE0": {"Cu": 0.26, "Hf": 0.37, "O": 0.36, "Y": 0.0}, "r²SCAN": {"Cu": 0.27, "Hf": 0.36, "O": 0.37, "Y": 0.0}, "PBEsol": {"Cu": 0.26, "Hf": 0.36, "O": 0.38, "Y": 0.0}}, "isotopes": {"⁶³Cu": {"I": "3/2", "γ/2π_MHz/T": 11.3, "Q_barn": -0.22, "natural_abundance_percent": 69.17, "tests_on_radicals": {"with pure d spin": {"all_electron_a_in_HSE06_MHz": -367, "VASP's_error_percent": {"HSE06": -21, "r²SCAN": 2}}, "with s-like spin": {"all_electron_a_in_HSE06_MHz": 5937, "VASP's_error_percent": {"HSE06": 1, "r²SCAN": 1, "PBEsol": 3}}, "VASP's_error_in_b_in_HSE06_percent": 6}}, "⁸⁹Y": {"I": "1/2", "γ/2π_MHz/T": -2.095, "natural_abundance_percent": 100.0, "tests_on_radicals": {"with pure d spin": "none", "with s-like spin": {"all_electron_a_in_HSE06_MHz": -782, "VASP's_error_percent": {"HSE06": 3, "r²SCAN": 4, "PBEsol": 3}}, "VASP's_error_in_b_in_HSE06_percent": 8}}, "¹⁷O": {"I": "5/2", "γ/2π_MHz/T": -5.774, "Q_barn": -0.0256, "natural_abundance_percent": 0.038, "tests_on_radicals": {"with s-like spin": {"all_electron_a_in_HSE06_MHz": -275, "VASP's_error_percent": {"HSE06": 3, "r²SCAN": 15, "PBEsol": 6}}, "with pure p spin": {"all_electron_a_in_HSE06_MHz": -58.8, "VASP's_error_percent": {"HSE06": 5, "r²SCAN": 69, "PBEsol": 19}}, "VASP's_error_in_b_in_HSE06_percent": 2}}, "¹⁷⁷Hf": {"I": "7/2", "γ/2π_MHz/T": 1.728, "Q_barn": 3.37, "natural_abundance_percent": 18.6, "tests_on_radicals": {"with pure d spin": "none", "with s-like spin": {"all_electron_a_in_HSE06_MHz": 511, "VASP's_error_percent": {"HSE06": 10, "r²SCAN": 10, "PBEsol": 12}}, "VASP's_error_in_b_in_HSE06_percent": -7}}}, "about_the_shells": "No symmetry was imposed on the runs. The approximate point group has those of the crystal's operations that keep the nearby atoms within 0.07 Å (0.2 Å in a flexible network, if its bonds match), and the main spins and their couplings within 15%, in HSE06 or on a mesh if one was run. Spins and tensors are averaged over it, since the supercell and its k-point often have less symmetry than the defect. Where they split like nuclei by more than that, the group found is too low. A shell is the nuclei of one element that lie about as far from the defect's middle and whose principal values match within about 5% of the largest, by symmetry or by chance. Its values are their mean, and its place, neighbours and axis are those of one of them. Only the defect's own atoms, those with the most spin and the most strongly coupled are given, and none that lies nearly as close to the defect's image in the next cell. The values are for one frozen structure, whose spin can be gathered on fewer atoms than ESR finds. A real centre that hops or tunnels between like distortions shows their average, and one on another of the host's sites may differ.", "approximate_point_group": "C1", "shells": [{"nucleus": "⁶³Cu", "count": 1, "role": "the defect's own and the one with the most spin in HSE06", "place_Å": "0.95 -1.07 0.90", "neighbours": "3 O at 1.94 to 2.19 Å and 4 Hf at 2.57 to 2.75 Å", "spin_on_each_atom": {"HSE06": 0.264, "DD-PBE0": 0.264, "r²SCAN": 0.269, "PBEsol": 0.256}, "spin_in_its_sphere_in_HSE06": {"s": 0.076, "p": 0.03, "d": 0.017}, "isotropic_a_MHz": {"HSE06": 2027, "DD-PBE0": 2028, "r²SCAN": 2123, "PBEsol": 1955}, "core's_part_of_a_in_HSE06_MHz": 7.0, "axial_b_MHz": {"HSE06": 40.5, "DD-PBE0": 39.9, "r²SCAN": 39.6, "PBEsol": 34.0}, "principal_values_in_HSE06_MHz": [2108, 2012, 1961], "axis_of_b_in_HSE06": "0.70 -0.49 -0.53", "quadrupole_coupling_eQVzz/h_MHz": {"HSE06": -47.4, "DD-PBE0": -46.4, "r²SCAN": -43.5, "PBEsol": -36.4}, "η_in_HSE06": 0.41}, {"nucleus": "⁸⁹Y", "count": 1, "role": "the defect's own", "place_Å": "-0.95 1.07 -0.90", "from_the_nearest_atom_with_the_most_spin_Å": 3.39, "neighbours": "7 O at 2.17 to 2.33 Å", "spin_on_each_atom": {"HSE06": 0.0, "DD-PBE0": 0.0, "r²SCAN": 0.0, "PBEsol": 0.0}, "isotropic_a_MHz": {"HSE06": -0.05, "DD-PBE0": -0.06, "r²SCAN": 0.0, "PBEsol": -0.13}, "axial_b_MHz": {"HSE06": -0.06, "DD-PBE0": -0.06, "r²SCAN": -0.06, "PBEsol": -0.08}, "principal_values_in_HSE06_MHz": [-0.17, 0.03, -0.01], "axis_of_b_in_HSE06": "-0.42 0.83 -0.37"}, {"nucleus": "¹⁷O", "count": 1, "place_Å": "2.68 -0.02 0.06", "from_the_nearest_atom_with_the_most_spin_Å": 2.19, "neighbours": "4 Hf at 2.10 to 2.32 Å and 1 Cu at 2.19 Å", "spin_on_each_atom": {"HSE06": 0.074, "DD-PBE0": 0.075, "r²SCAN": 0.076, "PBEsol": 0.078}, "spin_in_its_sphere_in_HSE06": {"s": 0.006, "p": 0.047}, "isotropic_a_MHz": {"HSE06": -52.8, "DD-PBE0": -52.5, "r²SCAN": -59.3, "PBEsol": -48.3}, "core's_part_of_a_in_HSE06_MHz": 7.85, "axial_b_MHz": {"HSE06": -10.5, "DD-PBE0": -10.6, "r²SCAN": -10.7, "PBEsol": -10.7}, "principal_values_in_HSE06_MHz": [-73.7, -42.3, -42.2], "axis_of_b_in_HSE06": "0.83 0.41 -0.39", "quadrupole_coupling_eQVzz/h_MHz": {"HSE06": 1.35, "DD-PBE0": 1.35, "r²SCAN": 1.36, "PBEsol": 1.41}, "η_in_HSE06": 0.42}, {"nucleus": "¹⁷O", "count": 1, "place_Å": "0.15 -2.38 2.15", "from_the_nearest_atom_with_the_most_spin_Å": 1.97, "neighbours": "1 Cu at 1.97 Å and 3 Hf at 2.12 to 2.16 Å", "spin_on_each_atom": {"HSE06": 0.072, "DD-PBE0": 0.073, "r²SCAN": 0.075, "PBEsol": 0.074}, "spin_in_its_sphere_in_HSE06": {"s": 0.004, "p": 0.055}, "isotropic_a_MHz": {"HSE06": -30.2, "DD-PBE0": -29.9, "r²SCAN": -35.3, "PBEsol": -25.7}, "core's_part_of_a_in_HSE06_MHz": 9.64, "axial_b_MHz": {"HSE06": -12.0, "DD-PBE0": -12.1, "r²SCAN": -12.5, "PBEsol": -11.8}, "principal_values_in_HSE06_MHz": [-54.2, -18.4, -18.0], "axis_of_b_in_HSE06": "-0.49 -0.56 0.67", "quadrupole_coupling_eQVzz/h_MHz": {"HSE06": -1.61, "DD-PBE0": -1.67, "r²SCAN": -1.86, "PBEsol": -2.04}, "η_in_HSE06": 0.68}, {"nucleus": "¹⁷⁷Hf", "count": 1, "place_Å": "2.00 -1.59 -1.38", "from_the_nearest_atom_with_the_most_spin_Å": 2.57, "neighbours": "7 O at 2.02 to 2.32 Å and 1 Cu at 2.57 Å", "spin_on_each_atom": {"HSE06": 0.148, "DD-PBE0": 0.145, "r²SCAN": 0.141, "PBEsol": 0.126}, "spin_in_its_sphere_in_HSE06": {"s": 0.002, "p": 0.004, "d": 0.131}, "isotropic_a_MHz": {"HSE06": 28.5, "DD-PBE0": 28.7, "r²SCAN": 27.8}, "axial_b_MHz": {"HSE06": 7.54, "DD-PBE0": 7.62, "r²SCAN": 6.96, "PBEsol": 7.03}, "principal_values_in_HSE06_MHz": [43.6, 23.0, 19.0], "axis_of_b_in_HSE06": "-0.51 0.16 0.84"}, {"nucleus": "¹⁷⁷Hf", "count": 1, "place_Å": "4.20 1.05 -0.90", "from_the_nearest_atom_with_the_most_spin_Å": 4.28, "neighbours": "7 O at 2.04 to 2.26 Å", "spin_on_each_atom": {"HSE06": 0.018, "DD-PBE0": 0.018, "r²SCAN": 0.021, "PBEsol": 0.024}, "spin_in_its_sphere_in_HSE06": {"s": 0.001, "p": 0.001, "d": 0.017}, "isotropic_a_MHz": {"HSE06": 40.4, "DD-PBE0": 41.2, "r²SCAN": 39.7, "PBEsol": 45.9}, "axial_b_MHz": {"HSE06": 1.25, "DD-PBE0": 1.29, "r²SCAN": 1.14, "PBEsol": 1.43}, "principal_values_in_HSE06_MHz": [42.9, 39.6, 38.8], "axis_of_b_in_HSE06": "0.73 0.60 -0.33"}, {"nucleus": "¹⁷O", "count": 1, "place_Å": "3.26 -2.66 0.25", "from_the_nearest_atom_with_the_most_spin_Å": 2.88, "neighbours": "4 Hf at 2.10 to 2.32 Å", "spin_on_each_atom": {"HSE06": 0.068, "DD-PBE0": 0.068, "r²SCAN": 0.064, "PBEsol": 0.061}, "spin_in_its_sphere_in_HSE06": {"s": 0.002, "p": 0.031}, "isotropic_a_MHz": {"HSE06": -15.9, "DD-PBE0": -15.3, "r²SCAN": -19.4, "PBEsol": -9.56}, "core's_part_of_a_in_HSE06_MHz": 5.63, "axial_b_MHz": {"HSE06": -7.6, "DD-PBE0": -7.57, "r²SCAN": -7.53, "PBEsol": -6.87}, "principal_values_in_HSE06_MHz": [-31.1, -8.32, -8.19], "axis_of_b_in_HSE06": "0.81 -0.51 -0.30", "quadrupole_coupling_eQVzz/h_MHz": {"HSE06": -0.52, "DD-PBE0": -0.52, "r²SCAN": -0.54, "PBEsol": -0.47}, "η_in_HSE06": 0.73}, {"nucleus": "¹⁷⁷Hf", "count": 1, "place_Å": "1.54 -3.68 1.21", "from_the_nearest_atom_with_the_most_spin_Å": 2.7, "neighbours": "7 O at 2.08 to 2.27 Å and 1 Cu at 2.70 Å", "spin_on_each_atom": {"HSE06": 0.117, "DD-PBE0": 0.115, "r²SCAN": 0.105, "PBEsol": 0.097}, "spin_in_its_sphere_in_HSE06": {"s": 0.001, "p": 0.002, "d": 0.1}, "isotropic_a_MHz": {"HSE06": -1.13, "DD-PBE0": -0.45, "r²SCAN": -4.03}, "axial_b_MHz": {"HSE06": 4.25, "DD-PBE0": 4.3, "r²SCAN": 3.65, "PBEsol": 3.69}, "principal_values_in_HSE06_MHz": [7.38, -6.67, -4.11], "axis_of_b_in_HSE06": "-0.03 0.99 -0.14"}], "agreement_between_methods": {"about": "Each is against HSE06. The overlap is 1 − Σ|s − s′|/Σ(|s| + |s′|) over all atoms, and is 1 where their spins are the same. The counts and the mean are over the shells above that have a principal value of 5 MHz or more in HSE06, and the mean is of the changes' sizes, in the principal value whose axis lies nearest to that of HSE06's largest. DD-PBE0 has nearly HSE06's share of exact exchange in this host, so their agreement is little test.", "DD-PBE0": {"overlap_of_the_atoms'_spins": 0.99, "shells_with_the_same_sign_of_a": "7 of 7", "same_strongest_shell": true, "mean_change_in_the_largest_principal_value_percent": 2}, "r²SCAN": {"overlap_of_the_atoms'_spins": 0.97, "shells_with_the_same_sign_of_a": "7 of 7", "same_strongest_shell": true, "mean_change_in_the_largest_principal_value_percent": 14}, "PBEsol": {"overlap_of_the_atoms'_spins": 0.94, "shells_with_the_same_sign_of_a": "6 of 7", "same_strongest_shell": true, "mean_change_in_the_largest_principal_value_percent": 12}}, "host_crystal": {"space_group": "P2_1/c", "primitive_cell_Å": ["5.1136 0.0000 -0.0068", "0.0000 5.1816 0.0000", "-0.8647 0.0000 5.2237"], "supercell_matrix": [[-1, 2, -1], [1, 2, 1], [2, -1, -1]], "nearest_image_Å": 12.4}, "run_times": ["a rough start in PBEsol or PBEsol+U, an HSE06 relaxation, and the couplings in HSE06 and then in the three other methods, in VASP (145 atoms): 9,873 s on 16 vCPUs (AMD EPYC)."]}